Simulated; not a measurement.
{"formula": "MgCd4O5", "space_group": "I-4", "property": "pair of antisites", "of": {"defect": "Cd and Mg on each other's sites", "charge": 0}, "method": {"name": "r²SCAN supercell, relaxed in a fixed cell", "program": "dft", "known_error": "It wasn't checked against measurement; in our tests larger cells changed it by up to 0.52 eV, and may change it by more where the two atoms aren't neighbours or leave their sites."}, "notes": ["Two nearby atoms of unlike elements, from among Cd and Mg, were exchanged in a supercell of 80 atoms that repeats every 11.1 Å, and all atoms were relaxed in the fixed cell.", "Only the neutral defect was calculated, though in a crystal with a gap a charged one may cost less.", "The remaining notes are on the crystal's structure and ground state.", "Another structure of this formula, one from Alexandria in space group I4/m, lies 56 meV per atom below the crystal.", "The gap of an oxide of Zn, Cd, In or tetravalent Sn in r²SCAN is often half the real one."], "structure": {"cell": {"a": 7.83, "c": 4.981}, "sites": [["Mg", "2a", 0, 0, 0], ["Cd", "8g", 0.1029, 0.2948, 0.5019], ["O", "2c", 0, 0.5, 0.25], ["O", "8g", 0.0898, 0.8146, 0.7725]], "relaxed_in": "r²SCAN", "starting_structure": "a calculated one, made by putting other elements into a structure from the Materials Project or the Crystallography Open Database and relaxing it with the learned potential PET-OMat"}, "values": {"energy_to_exchange_two_nearby_atoms_eV": 0.11}, "ground_state": {"method": "r²SCAN", "program": "dft", "energy_above_hull_meV_per_atom": 102, "magnetic_order": "none"}, "notes_on_the_results": {"notes": ["The cheapest pair is Cd–Mg (3.48 Å), whose exchange takes 0.11 eV.", "The mean distance to the atoms that were nearest to each site goes from 2.20 to 1.98 Å with Mg on Cd's site (4 O) and from 1.97 to 2.19 Å with Cd on Mg's site (4 O). The only distance that shortens by 0.4 Å or more, to under 3.6 Å, is O–O, from 3.65 to 3.21 Å.", "The crystal's gap in r²SCAN is 0.68 eV, and the swap leaves no level deep in it, and no free electrons or holes.", "A learned potential (PET-OMat) gave DFT its first guesses, and found no other low minimum by pushing the atoms around this pair, leaving aside any in which it goes back. Also relaxed: Cd–Mg (3.50 Å), at the same energy."]}, "run_times": {"this_property": ["The learned potential PET-OMat, relaxations of a supercell with an antisite pair (80 atoms, 2 defect positions): 51 s on 16 vCPUs (AMD EPYC).", "r²SCAN relaxation in a fixed cell, 3 runs (80 atoms, 2×2×2 k-mesh, 4 steps): 43 to 45 s each on 16 vCPUs (AMD EPYC), summing to 2.2 min.", "r²SCAN single point, 5 runs: from 15 s (10 atoms, 64 k-points) to 7.3 min (80 atoms, 2×2×2 k-mesh, spin-polarised) on 4 vCPUs (Intel Xeon), summing to 21 min.", "r²SCAN single point (80 atoms, 32 k-points): 79 s on 16 vCPUs (AMD EPYC).", "r²SCAN single point (80 atoms, 32 k-points): 6 s on one H100 GPU.", "Together these used 2.5 vCPU-hours and 6 s of an H100.", "Its runs, timed or not, include those on the perfect crystal."]}}